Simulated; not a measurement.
{"formula": "MgZn3Se4", "space_group": "P-43m", "property": "a dopant's or impurity's charge states, levels and formation energy", "of": {"defect": "Sb on Mg's site"}, "series": ["Guests on Mg's site in MgZn3Se4 (P-43m)", "Sb on Mg's site in different crystals"], "results": {"r²SCAN": {"method": {"name": "r²SCAN supercell at one k-point, searched from several starting structures in PBEsol, corrected for its size, and set against HSE06's band edges, with the energies of the states that are stable or nearly so from a larger supercell of 96 atoms", "program": "VASP 6.6.1 for the supercells and the alignment of the band edges, and our DFT code for the host's permittivities, gap in HSE06 and competing phases, with our own scripts for the search, the relaxations and the size correction", "known_error": "As it's run here, against 16 measured levels of s and p elements on a site (12 in Si or Ge), this method was 0.09 eV off on average, or 7% of the gap (34% at worst), where guessing mid-gap is 31% off. That passed our mark. It gave no value for 2 more. The tests of the method as it's run here weren't blind: the calculation, and our rules for which values count, were refined after results on those cases had been seen, though nothing was fitted to them. Formation energies were checked only for 8 interstitial 3d metals in Si, and were 0.43 eV (16%) from measured ones on average, and mostly too low.", "formation_energies": "They are VASP's, all shifted by under 0.01 eV, which is our DFT code's difference from it on single points at a charge of +1, each with its own elements. That is because VASP's PAW files here are lighter."}, "values": {"host_band_gap_in_HSE06_eV": 2.64, "stable_charges": [3, 2, 1, 0, -1], "transition_levels": [{"charges": "+3/+2", "above_valence_band_eV": 0.05, "below_conduction_band_eV": 2.59}, {"charges": "+2/+1", "above_valence_band_eV": 0.56, "below_conduction_band_eV": 2.07}, {"charges": "+1/0", "above_valence_band_eV": 2.07, "below_conduction_band_eV": 0.57}, {"charges": "0/-1", "above_valence_band_eV": 2.51, "below_conduction_band_eV": 0.13}], "formation_energy_with_fermi_level_at_valence_band_top_eV": {"+3": -0.56, "+2": -0.51, "+1": 0.06, "0": 2.13, "-1": 4.64, "-2": 7.77, "-3": 10.87}, "formation_energy_with_fermi_level_in_mid_gap_eV": 1.37, "growth_for_these_energies": {"favours_the_defect": "most", "chemical_potentials_from_elements_at_0_K_eV": {"Sb": 0.0, "Mg": -2.46}, "in_equilibrium_with": ["the phases into which the crystal would decompose, in its place", "elemental Sb", "solid MgSb₂Se₄ (structure by analogy)", "solid MgSe from the Materials Project"]}, "unpaired_electrons": {"+3": 0, "+2": 1, "+1": 0, "0": 1, "-1": 0}, "capture_of_a_carrier": {"charge_before": 0, "captures": "hole", "zero_phonon_line_eV": 2.07, "relaxation_energy_eV": 0.78, "mean_phonon_energy_meV": 13, "huang_rhys_factor": 62.4, "classical_barrier_to_nonradiative_capture_eV": 0.53, "emission_peak_if_radiative_eV": 1.29, "emission_width_at_300_K_eV": 0.48}}, "bader_charges": {"method": "Bader's partition of r²SCAN's density in our DFT code, on VASP's structures and spins, in units of e. They are usually much smaller than formal charges.", "by_the_cell's_charge": {"+3": {"guest": 1.21, "atom_that_it_replaces": 1.64, "nearest_neighbours": [{"element": "Se", "count": 4, "mean_charge": -0.6, "in_the_perfect_crystal": -1.04}]}, "+2": {"guest": 1.07, "atom_that_it_replaces": 1.64, "nearest_neighbours": [{"element": "Se", "count": 4, "mean_charge": -0.67, "in_the_perfect_crystal": -1.04}]}, "+1": {"guest": 1.01, "atom_that_it_replaces": 1.64, "nearest_neighbours": [{"element": "Se", "count": 4, "mean_charge": -0.77, "in_the_perfect_crystal": -1.04}]}, "0": {"guest": 0.7, "atom_that_it_replaces": 1.64, "nearest_neighbours": [{"element": "Se", "count": 4, "mean_charge": -0.81, "in_the_perfect_crystal": -1.04}]}, "−1": {"guest": 0.5, "atom_that_it_replaces": 1.64, "nearest_neighbours": [{"element": "Zn", "count": 1, "mean_charge": 0.63, "in_the_perfect_crystal": 0.84}, {"element": "Se", "count": 3, "mean_charge": -0.83, "in_the_perfect_crystal": -1.04}]}}}, "second_code": {"method": "Our DFT code repeated the stable states in r²SCAN as single points on VASP's structures and spins, with its own PAW files and its own energies of the elements. It then searched each for a lower electronic state, with the spin free and the atoms held. The structures, the band edges, any change in a larger supercell and any hydrogen-like estimate are taken from the first calculation, so those aren't checked.", "levels_above_valence_band": {"(+3/+2)": {"VASP_eV": 0.05, "dft_eV": 0.08, "difference_as_percent_of_the_gap": 1.0}, "(+2/+1)": {"VASP_eV": 0.56, "dft_eV": 0.58, "difference_as_percent_of_the_gap": 0.4}, "(+1/0)": {"VASP_eV": 2.07, "dft_eV": 2.07, "difference_as_percent_of_the_gap": -0.1}, "(0/−1)": {"VASP_eV": 2.51, "dft_eV": 2.51, "difference_as_percent_of_the_gap": -0.2}}, "formation_energy_from_the_elements_in_mid_gap": {"VASP_eV": 3.83, "dft_eV": 3.83, "difference_as_percent": -0.1}, "search_by_charge": {"+3": "It found no state more than 0.05 eV lower.", "+2": "It found no state more than 0.05 eV lower.", "+1": "It found no state more than 0.05 eV lower.", "0": "It found no state more than 0.05 eV lower.", "−1": "It found no state more than 0.05 eV lower."}}, "g0w0": {"method": "Our DFT code ran G₀W₀ from r²SCAN, without spin–orbit coupling, on the host's own cell, with a k-mesh of 3×3×3, and on the defect's closed shells, with the supercell's 48 sites and one k-point. A closed shell's quasiparticle gives the level with the atoms held, and our own code corrects that for the cell's size, taking its charge as a point. VASP's energy of the relaxation that follows is added where an electron leaves, and subtracted where one arrives. A level that takes several electrons at once is the mean of its steps. These levels weren't converged in the cell's size or checked against measurements, and a d or f level can depend strongly on the functional from which G₀W₀ starts.", "host's_gap_eV": 3.07, "levels": {"(+3/+2)": {"r²SCAN's_level_as_percent_of_HSE06's_gap": 2, "G₀W₀'s_level_above_its_valence_band_eV": 0.3, "as_percent_of_its_gap": 10, "steps": [{"from_charge": 3, "to_charge": 2, "G₀W₀'s_level_with_the_atoms_held_eV": 0.75, "r²SCAN's_relaxation_energy_eV": 0.45}]}, "(+2/+1)": {"r²SCAN's_level_as_percent_of_HSE06's_gap": 21, "G₀W₀'s_level_above_its_valence_band_eV": 0.75, "as_percent_of_its_gap": 24, "steps": [{"from_charge": 1, "to_charge": 2, "G₀W₀'s_level_with_the_atoms_held_eV": 0.41, "r²SCAN's_relaxation_energy_eV": 0.35, "change_in_a_larger_supercell_eV": -0.01}]}, "(+1/0)": {"r²SCAN's_level_as_percent_of_HSE06's_gap": 78, "G₀W₀'s_level_above_its_valence_band_eV": 2.35, "as_percent_of_its_gap": 77, "steps": [{"from_charge": 1, "to_charge": 0, "G₀W₀'s_level_with_the_atoms_held_eV": 3.22, "r²SCAN's_relaxation_energy_eV": 0.88, "change_in_a_larger_supercell_eV": 0.01}]}, "(0/−1)": {"r²SCAN's_level_as_percent_of_HSE06's_gap": 95, "G₀W₀'s_level_above_its_valence_band_eV": 2.69, "as_percent_of_its_gap": 88, "steps": [{"from_charge": -1, "to_charge": 0, "G₀W₀'s_level_with_the_atoms_held_eV": 1.73, "r²SCAN's_relaxation_energy_eV": 0.87, "change_in_a_larger_supercell_eV": 0.09}]}}}}, "HSE06": {"method": {"name": "HSE06 supercell at one k-point, with the atoms relaxed from where r²SCAN left them after a search in PBEsol, and also from where the other hybrid did, and corrected for its size, with r²SCAN's changes of energy in a larger supercell of 96 atoms", "program": "Our DFT code, after the semilocal runs in VASP 6.6.1, with our own scripts for the search, the relaxations and the size correction", "known_error": "As it's run here, against 18 measured levels of s and p elements on a site (13 in Si or Ge), this method was 0.08 eV off on average, or 9% of the gap (36% at worst), and mostly too high, where guessing mid-gap is 32% off. That passed our mark. The tests of the method as it's run here weren't blind: the calculation, and our rules for which values count, were refined after results on those cases had been seen, though nothing was fitted to them."}, "values": {"host_band_gap_eV": 2.64, "stable_charges": [3, 2, 1, 0, -1], "transition_levels": [{"charges": "+3/+2", "above_valence_band_eV": 0.17, "below_conduction_band_eV": 2.46}, {"charges": "+2/+1", "above_valence_band_eV": 0.6, "below_conduction_band_eV": 2.04}, {"charges": "+1/0", "above_valence_band_eV": 2.07, "below_conduction_band_eV": 0.57}, {"charges": "0/-1", "above_valence_band_eV": 2.54, "below_conduction_band_eV": 0.1}], "capture_of_a_carrier": {"charge_before": 2, "captures": "electron", "zero_phonon_line_eV": 2.04, "relaxation_energy_eV": 0.35, "mean_phonon_energy_meV": 24, "huang_rhys_factor": 14.4, "classical_barrier_to_nonradiative_capture_eV": 2.06, "emission_peak_if_radiative_eV": 1.69, "emission_width_at_300_K_eV": 0.33}}}, "DD-RSH-CAM": {"method": {"name": "DD-RSH-CAM supercell at one k-point, with the atoms relaxed from where r²SCAN left them after a search in PBEsol, and corrected for its size, with r²SCAN's changes of energy in a larger supercell of 96 atoms", "program": "Our DFT code, after the semilocal runs in VASP 6.6.1, with our own scripts for the search, the relaxations and the size correction", "known_error": "As it's run here, against 16 measured levels of s and p elements on a site (13 in Si or Ge), this method was 0.10 eV off on average, or 10% of the gap (42% at worst), and mostly too high, where guessing mid-gap is 31% off. That passed our mark. It gave no value for 2 more. The tests of the method as it's run here weren't blind: the calculation, and our rules for which values count, were refined after results on those cases had been seen, though nothing was fitted to them."}, "values": {"host_band_gap_eV": 3.37, "stable_charges": [3, 2, 1, 0, -1], "transition_levels": [{"charges": "+3/+2", "above_valence_band_eV": 0.54, "below_conduction_band_eV": 2.83}, {"charges": "+2/+1", "above_valence_band_eV": 0.97, "below_conduction_band_eV": 2.4}, {"charges": "+1/0", "above_valence_band_eV": 2.4, "below_conduction_band_eV": 0.97}, {"charges": "0/-1", "above_valence_band_eV": 3.0, "below_conduction_band_eV": 0.37}], "capture_of_a_carrier": {"charge_before": 2, "captures": "electron", "zero_phonon_line_eV": 2.4, "relaxation_energy_eV": 0.38, "mean_phonon_energy_meV": 25, "huang_rhys_factor": 15.3, "classical_barrier_to_nonradiative_capture_eV": 2.68, "emission_peak_if_radiative_eV": 2.02, "emission_width_at_300_K_eV": 0.34}}}}, "agreement": "The functionals r²SCAN, HSE06 and DD-RSH-CAM agree that this defect can turn positive (a donor level) or negative (an acceptor level), and that it is stable at a charge of +3, +2, +1, 0 and −1. A level counts here however deep it is, and needn't dope the crystal. Of the levels that can be compared, (+3/+2) differs most: r²SCAN, HSE06 and DD-RSH-CAM put it 2%, 6% and 16% of the way up their gaps, and differ by 14% of the gap. These results aren't independent: the hybrids start from r²SCAN's structures and spins, or from each other's, and try no other charge, and r²SCAN takes HSE06's band edges.", "formation_energy_from_the_elements_in_mid_gap": {"about": "The guest comes from its element at 0 K, and any atom that it replaces returns to its own, so no compound limits their chemical potentials. The Fermi level is in the middle of HSE06's gap, and each method has its own lowest charge there. The elements have r²SCAN's structures and magnetic orders in each method, but for weak moments and moves worth under 0.05 eV, and any change that r²SCAN found in a larger supercell is added in each. Unless it's noted otherwise, the r²SCAN and rev-vdW-DF2 values are VASP's, shifted by our DFT code's difference from it on single points in r²SCAN. The HSE06 value comes from the same code and supercells as its levels, with no dispersion forces. The rev-vdW-DF2 value comes from single points in VASP on r²SCAN's structures and spins, at each charge within 0.5 eV of the lowest in r²SCAN. HSE06's and rev-vdW-DF2's formation energies haven't been checked against measurements.", "r²SCAN": {"program": "VASP, shifted towards our DFT code", "charge": 1, "energy_eV": 3.83}, "HSE06": {"program": "our DFT code", "charge": 1, "energy_eV": 3.84, "by_charge_with_fermi_level_at_valence_band_top_eV": {"+3": 1.75, "+2": 1.92, "+1": 2.52, "0": 4.59, "−1": 7.12}}, "rev-vdW-DF2": {"program": "VASP, shifted towards our DFT code", "charge": 1, "energy_eV": 3.41}, "agreement": {"on_the_sign": "they agree", "spread_eV": 0.43, "spread_as_percent_of_the_mean_size": 12}}, "explaining_quantities": {"about": "These are for the first supercell, and the charges that came out stable, except those whose energy is only an estimate. Each functional relaxes from the last one's structure, and stops once it's predicted to gain under 8 meV more (16 in r²SCAN, after its first step), so distances may be a few hundredths of an Å off its own minimum, or still the last one's. One k-point can split bonds that should be equal, by as much as 6% for a soft centre in a narrow gap, and so a splitting of that size doesn't show a real distortion. A guest's move off its site may be false too. Orbitals are Kohn–Sham ones at the supercell's one k-point, which misses the band edges, and count from that functional's own valence-band top with no correction for the cell's charge, so they aren't transition levels. The nearest atoms needn't all be bonded.", "host_band_edges_on_r²SCAN's_structure_with_the_mean_potentials_aligned": {"r²SCAN": {"valence_band_top_eV": 0.0, "conduction_band_bottom_eV": 2.12}, "HSE06": {"valence_band_top_eV": -0.35, "conduction_band_bottom_eV": 2.29}}, "host_static_permittivity_in_r²SCAN_principal_values": [8.8, 8.8, 8.8], "r²SCAN": {"moments_and_shares": "within VASP's atomic spheres", "nearest_atoms_of_the_replaced_atom_Å": {"Se": [2.54, 2.54, 2.54, 2.54]}, "by_charge": {"+3": {"nearest_atoms_Å": {"Se": [2.54, 2.55, 2.55, 2.55]}, "guest_off_its_site_Å": 0.01, "largest_move_of_a_host_atom_Å": 0.18, "the_cell's_moment_μB": 0, "highest_filled_orbital": {"eV": -0.55, "percent_on_the_guest": 0}, "lowest_empty_orbital": {"eV": 0.71, "percent_on_the_guest": 22}}, "+2": {"nearest_atoms_Å": {"Se": [2.67, 2.67, 2.67, 2.67]}, "guest_off_its_site_Å": 0.0, "largest_move_of_a_host_atom_Å": 0.13, "the_cell's_moment_μB": 1, "moment_on_the_guest_μB": 0.09, "highest_filled_orbital": {"eV": 0.3, "percent_on_the_guest": 18}, "lowest_empty_orbital": {"eV": 0.79, "percent_on_the_guest": 18}}, "+1": {"nearest_atoms_Å": {"Se": [2.76, 2.76, 2.77, 2.77]}, "guest_off_its_site_Å": 0.0, "largest_move_of_a_host_atom_Å": 0.23, "the_cell's_moment_μB": 0, "highest_filled_orbital": {"eV": 0.57, "percent_on_the_guest": 16}, "lowest_empty_orbital": {"eV": 2.57, "percent_on_the_guest": 42}}, "0": {"nearest_atoms_Å": {"Se": [2.74, 2.75, 2.75, 3.25]}, "guest_off_its_site_Å": 0.78, "largest_move_of_a_host_atom_Å": 0.35, "the_cell's_moment_μB": 1, "moment_on_the_guest_μB": 0.31, "highest_filled_orbital": {"eV": 1.41, "percent_on_the_guest": 45}, "lowest_empty_orbital": {"eV": 2.39, "percent_on_the_guest": 50}}, "-1": {"nearest_atoms_Å": {"Zn": [2.58], "Se": [2.77, 2.77, 2.81]}, "guest_off_its_site_Å": 0.77, "largest_move_of_a_host_atom_Å": 1.04, "the_cell's_moment_μB": 0, "highest_filled_orbital": {"eV": 1.27, "percent_on_the_guest": 30}, "lowest_empty_orbital": {"eV": 2.94, "percent_on_the_guest": 34}}}}, "HSE06": {"moments_and_shares": "Hirshfeld's and Voronoi's, in our DFT code", "nearest_atoms_of_the_replaced_atom_Å": {"Se": [2.54, 2.54, 2.54, 2.54]}, "by_charge": {"+3": {"nearest_atoms_Å": {"Se": [2.53, 2.53, 2.53, 2.53]}, "guest_off_its_site_Å": 0.01, "largest_move_of_a_host_atom_Å": 0.18, "the_cell's_moment_μB": 0, "highest_filled_orbital": {"eV": -0.58, "percent_on_the_guest": 0}, "lowest_empty_orbital": {"eV": 1.4, "percent_on_the_guest": 18}}, "+2": {"nearest_atoms_Å": {"Se": [2.65, 2.65, 2.65, 2.65]}, "guest_off_its_site_Å": 0.0, "largest_move_of_a_host_atom_Å": 0.12, "the_cell's_moment_μB": 1, "moment_on_the_guest_μB": 0.09, "highest_filled_orbital": {"eV": 0.53, "percent_on_the_guest": 15}, "lowest_empty_orbital": {"eV": 1.4, "percent_on_the_guest": 15}}, "+1": {"nearest_atoms_Å": {"Se": [2.74, 2.74, 2.75, 2.75]}, "guest_off_its_site_Å": 0.0, "largest_move_of_a_host_atom_Å": 0.21, "the_cell's_moment_μB": 0, "highest_filled_orbital": {"eV": 0.76, "percent_on_the_guest": 13}, "lowest_empty_orbital": {"eV": 3.14, "percent_on_the_guest": 40}}, "0": {"nearest_atoms_Å": {"Se": [2.73, 2.73, 2.74, 3.18]}, "guest_off_its_site_Å": 0.76, "largest_move_of_a_host_atom_Å": 0.34, "the_cell's_moment_μB": 1, "moment_on_the_guest_μB": 0.56, "highest_filled_orbital": {"eV": 1.52, "percent_on_the_guest": 45}, "lowest_empty_orbital": {"eV": 2.9, "percent_on_the_guest": 48}}, "-1": {"nearest_atoms_Å": {"Zn": [2.61], "Se": [2.74, 2.74, 2.81]}, "guest_off_its_site_Å": 0.75, "largest_move_of_a_host_atom_Å": 1.03, "the_cell's_moment_μB": 0, "highest_filled_orbital": {"eV": 1.39, "percent_on_the_guest": 32}, "lowest_empty_orbital": {"eV": 3.57, "percent_on_the_guest": 33}}}}, "DD-RSH-CAM": {"moments_and_shares": "Hirshfeld's and Voronoi's, in our DFT code", "nearest_atoms_of_the_replaced_atom_Å": {"Se": [2.53, 2.53, 2.53, 2.53]}, "by_charge": {"+3": {"nearest_atoms_Å": {"Se": [2.52, 2.52, 2.52, 2.52]}, "guest_off_its_site_Å": 0.01, "largest_move_of_a_host_atom_Å": 0.18, "the_cell's_moment_μB": 0, "highest_filled_orbital": {"eV": -0.59, "percent_on_the_guest": 0}, "lowest_empty_orbital": {"eV": 2.03, "percent_on_the_guest": 18}}, "+2": {"nearest_atoms_Å": {"Se": [2.63, 2.63, 2.64, 2.64]}, "guest_off_its_site_Å": 0.0, "largest_move_of_a_host_atom_Å": 0.13, "the_cell's_moment_μB": 1, "moment_on_the_guest_μB": 0.1, "highest_filled_orbital": {"eV": 0.68, "percent_on_the_guest": 16}, "lowest_empty_orbital": {"eV": 2.02, "percent_on_the_guest": 16}}, "+1": {"nearest_atoms_Å": {"Se": [2.73, 2.73, 2.73, 2.73]}, "guest_off_its_site_Å": 0.0, "largest_move_of_a_host_atom_Å": 0.21, "the_cell's_moment_μB": 0, "highest_filled_orbital": {"eV": 0.93, "percent_on_the_guest": 14}, "lowest_empty_orbital": {"eV": 3.73, "percent_on_the_guest": 40}}, "0": {"nearest_atoms_Å": {"Se": [2.72, 2.73, 2.73, 3.17]}, "guest_off_its_site_Å": 0.78, "largest_move_of_a_host_atom_Å": 0.35, "the_cell's_moment_μB": 1, "moment_on_the_guest_μB": 0.56, "highest_filled_orbital": {"eV": 1.66, "percent_on_the_guest": 45}, "lowest_empty_orbital": {"eV": 3.47, "percent_on_the_guest": 47}}, "-1": {"nearest_atoms_Å": {"Zn": [2.65], "Se": [2.72, 2.72, 2.81]}, "guest_off_its_site_Å": 0.76, "largest_move_of_a_host_atom_Å": 0.97, "the_cell's_moment_μB": 0, "highest_filled_orbital": {"eV": 1.62, "percent_on_the_guest": 34}, "lowest_empty_orbital": {"eV": 4.24, "percent_on_the_guest": 33}}}}}, "structure": {"host": {"relaxed_in": "r²SCAN", "relaxed_by": "our DFT code", "cell": {"a": 5.738}, "sites": [["Mg", "1a", 0, 0, 0], ["Zn", "3c", 0, 0.5, 0.5], ["Se", "4e", 0.2562, 0.2562, 0.2562]], "starting_structure": "an ordered model of a disordered alloy, made by putting other elements into a structure from the Materials Project or the Crystallography Open Database and relaxing it with the learned potential PET-OMat"}, "defect_in_r²SCAN": {"supercell_vectors_Å": [[-5.738, -5.738, 5.738], [-5.738, 5.738, 5.738], [-5.738, 0.0, -11.475]], "the_16_nearest_atoms_from_the_guest_by_charge_Å": {"+3": [["Se", -1.47, -1.46, 1.46], ["Se", 1.48, 1.46, 1.47], ["Se", 1.48, -1.47, -1.47], ["Se", -1.48, 1.47, -1.47], ["Zn", -0.13, -2.92, -2.94], ["Zn", 0.14, -2.92, 2.93], ["Zn", -2.93, -2.92, -0.15], ["Zn", -2.93, 0.1, 2.94], ["Zn", 2.94, -2.93, 0.15], ["Zn", 2.93, 0.11, -2.94], ["Zn", 2.96, 2.93, -0.09], ["Zn", -0.08, 2.93, 2.96], ["Zn", 0.08, 2.93, -2.97], ["Zn", -2.97, 2.94, 0.09], ["Zn", -2.97, -0.14, -2.95], ["Zn", 2.97, -0.14, 2.95]], "+2": [["Se", 1.55, 1.54, 1.54], ["Se", -1.55, 1.54, -1.54], ["Se", -1.54, -1.54, 1.55], ["Se", 1.55, -1.54, -1.55], ["Zn", -2.93, -2.91, -0.09], ["Zn", 2.93, -2.91, 0.09], ["Zn", -0.09, -2.93, -2.93], ["Zn", 0.1, -2.93, 2.93], ["Zn", -0.05, 2.92, 2.94], ["Zn", -2.93, 0.07, 2.93], ["Zn", 0.06, 2.92, -2.94], ["Zn", 2.94, 0.07, -2.93], ["Zn", -2.95, 2.93, 0.06], ["Zn", -2.94, -0.08, -2.94], ["Zn", 2.95, 2.94, -0.06], ["Zn", 2.94, -0.08, 2.94]], "+1": [["Se", -1.58, -1.61, 1.59], ["Se", 1.59, -1.61, -1.59], ["Se", 1.61, 1.59, 1.6], ["Se", -1.61, 1.59, -1.6], ["Zn", -2.92, 0.02, 2.91], ["Zn", 2.92, 0.02, -2.92], ["Zn", -0.05, -2.92, -2.92], ["Zn", 0.02, 2.91, -2.93], ["Zn", -0.01, 2.91, 2.93], ["Zn", -2.93, 2.92, 0.03], ["Zn", 0.06, -2.93, 2.92], ["Zn", -2.93, -2.92, -0.04], ["Zn", 2.94, 2.92, -0.03], ["Zn", 2.93, -2.93, 0.04], ["Zn", -2.94, -0.05, -2.93], ["Zn", 2.94, -0.05, 2.93]], "0": [["Se", 2.17, 1.19, 1.19], ["Se", -1.18, 1.19, -2.18], ["Se", -1.18, -2.18, 1.19], ["Se", 1.86, -1.9, -1.86], ["Zn", -2.46, -0.47, 2.44], ["Zn", -2.44, 2.46, -0.47], ["Zn", 0.47, 2.46, 2.45], ["Se", -1.02, 1.02, 3.79], ["Se", -3.81, 1.03, 1.01], ["Se", -1.03, 3.81, 1.04], ["Zn", 3.4, -0.51, 2.47], ["Zn", 3.41, 2.47, -0.5], ["Zn", -2.46, -3.42, -0.51], ["Zn", -2.47, -0.51, -3.42], ["Zn", 0.51, 2.48, -3.42], ["Zn", 0.51, -3.44, 2.46]], "-1": [["Zn", -1.81, -0.37, -1.81], ["Se", 2.11, -1.39, -1.13], ["Se", -1.14, -1.39, 2.11], ["Se", -1.26, 2.17, -1.27], ["Se", 2.0, 1.84, 2.02], ["Zn", 0.53, -2.71, -2.49], ["Zn", -2.5, -2.71, 0.54], ["Zn", 0.51, 3.33, -2.4], ["Zn", -2.41, 3.32, 0.5], ["Zn", -2.35, 0.32, 3.39], ["Zn", 3.4, 0.31, -2.35], ["Se", -3.86, -1.31, -0.94], ["Se", -0.95, -1.3, -3.86], ["Se", -0.99, -3.98, -0.99], ["Zn", 0.53, -2.62, 3.43], ["Zn", 3.43, -2.62, 0.54]]}}}, "notes": {"on all the methods": ["Charges from +3 to −3 were calculated, in a supercell of 48 atoms whose images lie 9.9 Å apart. There, at one mean-value k-point, away from Γ, VASP relaxed 87 defect structures with PBEsol, and then, with r²SCAN, the best at each charge that the defect held. A relaxation stops, often at its first step in the second functional, once it is predicted to gain under 4 meV more in the first or 8 meV in the second (16 after its first step), and that gain is counted. One that runs out of steps may have up to 50 meV left. The size correction (after Kumagai and Oba) uses a static permittivity of 8.8. Of the structures in PBEsol, 48 began from random distortions, at charges of +3, +2, +1, 0, −1 and −2. Where PBEsol left other forms near the best there, the lowest few were relaxed in r²SCAN too. Last, eleven in PBEsol began from the best structure of a nearby charge. That stage found no clearly lower state that is counted.", "Only the nearest neighbours are listed, so longer bonds may be left out.", "Every value leaves out spin–orbit coupling, which in r²SCAN narrows the host's gap by 0.12 eV (6%).", "The host was relaxed with its symmetry kept. On a coarser k-mesh that both codes took, VASP's gap with the supercell's PAW files differs from our DFT code's in HSE06 by −0.017 eV (−0.7%), and in DD-RSH-CAM by −0.040 eV (−1.2%).", "DD-RSH-CAM's share of exact exchange comes from the electronic permittivity in r²SCAN, and wasn't made self-consistent. Fitted to the screening in the random-phase approximation on r²SCAN's bands, its inverse range is 1.21 Å⁻¹.", "The search can still miss a lower structure. In 91 settled defects of a random sample, twelve further random starting structures at each charge that they held lowered the least energy at some Fermi level by over 0.1 eV in 11, in r²SCAN's first supercell. The median of those falls was 0.4 eV (17% of the gap), and the largest 1.9 eV. Counting unstable charges too, 27 of 424 states fell by over 0.1 eV. This record's values include no such further random structures.", "To scale any error here, 0.1 eV is 3.8% of this crystal's gap in HSE06. The tests and other runs of ours that the methods' notes cite mostly used earlier builds of the programs."], "on r²SCAN": ["Aligned by the mean electrostatic potential, HSE06's valence-band top lies 0.35 eV below r²SCAN's, and its conduction-band bottom 0.17 eV above r²SCAN's, whose gap is 2.12 eV with the supercell's settings. Unless it is said below, a deep level stays put while those edges move, so its depth changes by that edge's shift.", "With r²SCAN, VASP also relaxed the states that are stable or nearly so in a larger supercell, of 96 atoms whose images lie 14.1 Å apart, and corrected them likewise. That changed their energies by −0.04 eV at +3, −0.04 eV at +2, −0.05 eV at +1, −0.03 eV at 0 and +0.06 eV at −1. The results include those changes, while the structures and the relaxation that follows a capture are the first cell's. Any other charge takes the change of the nearest one that was repeated. Counting from the valence-band top, the first cell alone gave (+3/+2) at 0.05 eV; (+2/+1) at 0.57 eV; (+1/0) at 2.06 eV; (0/−1) at 2.42 eV.", "At a charge of +3, it has 4 Se at 2.55 Å, where Mg had 4 Se at 2.55 Å. At a charge of +2, with one unpaired electron and 88% of the atoms' spin on four Se and one Sb, it has 4 Se at 2.67 Å, where Mg had 4 Se at 2.55 Å. At a charge of +1, it has 4 Se at 2.77 Å, where Mg had 4 Se at 2.55 Å. At a charge of 0, with one unpaired electron and 61% of the atoms' spin on one Sb, it has 4 Se at 2.74 to 3.25 Å, where Mg had 4 Se at 2.55 Å, and lies 0.8 Å off the site. At a charge of −1, it has 1 Zn at 2.58 Å and 3 Se at 2.77 to 2.81 Å, where Mg had 4 Se at 2.55 Å (of which 1 Se is now 3.39 Å away), and lies 0.8 Å off the site, and one Zn atom has moved 1.0 Å towards the defect's site.", "These energies put the crystal 14 meV per atom above its competing phases of other formulas, which is within the functional's error, so it is taken as level with them, which narrows the chemical potentials' range or fixes them.", "At a charge of 0 the defect can capture a hole from the valence-band top, which frees 2.07 eV. The atoms then move, by 9.5 amu^½ Å in mass-weighted distance, and give 0.78 eV to phonons, so the emission peaks at 1.29 eV. Of that relaxation, 0.11 eV is the correction for the cell's size, mostly for the ions' polarisation beyond it. The motion and its forces are only those within the cell. By the forces that set off that motion, the phonons' mean energy is 13 meV, and so the Huang–Rhys factor is 62. That makes the band 0.23 eV wide at half its height in the cold, and 0.48 eV at 300 K. The two states' parabolas cross 0.53 eV up, which is the classical barrier to capture without light. Any error in HSE06's gap passes into these energies. Stiff modes rule the phonons' mean energy, so the Huang–Rhys factor is a lower bound. In our tests of an earlier version of this method in GaN, emission peaks were 0.15 to 0.9 eV too low, or 4 to 26% of its gap.", "That near the valence-band top, and at so high a charge, (+3/+2) may not lie in the gap at all, given the error of the correction for the cell's size.", "With the Fermi level less than 0.26 eV above the valence-band top its energy is below zero, so it would form until it had pushed the Fermi level back.", "At a charge of −2 and −3, where it isn't stable, the last carriers may be the band's own, which only so small a cell holds near the defect. The size correction reaches 2.3 eV in the first supercell, so the energy at a charge of +3 is less sure. The level (+3/+2) lies inside r²SCAN's own valence band, and would leave the gap if it moved with that edge to HSE06's. The level (0/−1) lies inside r²SCAN's own conduction band, and would leave the gap if it moved with that edge to HSE06's. HSE06 often makes so wide a gap too narrow, by a few tenths of an eV or, in the widest, by over 2 eV, so levels may lie further from one edge or both than is given, and one just inside the true gap may be missed. The edges' error also passes into the formation energies of charged states, and of those with a shallow or localised carrier.", "The chemical potentials rest on energies at 0 K in r²SCAN, by our DFT code, of the elements, the host and any competing phases, each relaxed within its symmetry and searched for lower magnetic states in small cells. Those phases were picked from lists of known and predicted crystals by earlier calculations and learned potentials' estimates, so one may have been missed. Unmeasured cells that seem to be only the host with a little of the guest weren't counted.", "The potentials depend on a compound of which our lists have no measured structure. If it isn't really so stable, the defect would usually cost less."], "on HSE06": ["Our DFT code then relaxed the perfect cell and eight of the defect's structures in HSE06, on the same lattice. The perfect cell's atoms hardly moved. The valence-band top and the gap of 2.64 eV are HSE06's by our DFT code for the crystal's own cell, whose atoms were relaxed likewise, but on a k-mesh and with its symmetry kept. That hardly changed the gap.", "At each structure's end our DFT code searched for a lower electronic state, with the net spin free. The atoms were held in that search, so it can miss a state that is lower only once they have moved. For the states that count it found none more than 0.03 eV lower.", "At a charge of −3 the defect was also relaxed from the structure and spin that it has in DD-RSH-CAM, which gave no clearly lower state that it holds tightly.", "With r²SCAN, VASP also relaxed the states that are stable or nearly so in a larger supercell, of 96 atoms whose images lie 14.1 Å apart, and corrected them likewise. That changed their energies by −0.04 eV at +3, −0.04 eV at +2, −0.05 eV at +1, −0.03 eV at 0 and +0.06 eV at −1. HSE06 wasn't run in that cell, and its energies at those charges are given the same changes. Any other charge takes the change of the nearest one that was repeated.", "As the Fermi level rises through the gap, the defect's charge goes from +3 to +2, then +1, then 0, then −1. (+3/+2) lies 0.17 eV above the valence-band top and 2.46 eV below the conduction-band bottom. (+2/+1) lies 0.60 eV above the valence-band top and 2.04 eV below the conduction-band bottom. (+1/0) lies 2.07 eV above the valence-band top and 0.57 eV below the conduction-band bottom. (0/−1) lies 2.54 eV above the valence-band top and 0.10 eV below the conduction-band bottom.", "Counting from the valence-band top, the study from r²SCAN's energies, in the same gap, has (+3/+2) at 0.05 eV; (+2/+1) at 0.56 eV; (+1/0) at 2.07 eV; (0/−1) at 2.51 eV.", "At a charge of +3, it has 4 Se at 2.53 Å, where Mg had 4 Se at 2.55 Å. At a charge of +2, with one unpaired electron and 82% of the atoms' spin on four Se and one Sb, it has 4 Se at 2.65 Å, where Mg had 4 Se at 2.55 Å. At a charge of +1, it has 4 Se at 2.74 Å, where Mg had 4 Se at 2.55 Å. At a charge of 0, with one unpaired electron and 56% of the atoms' spin on one Sb, it has 4 Se at 2.73 to 3.18 Å, where Mg had 4 Se at 2.55 Å, and lies 0.8 Å off the site. At a charge of −1, it has 1 Zn at 2.61 Å and 3 Se at 2.74 to 2.81 Å, where Mg had 4 Se at 2.55 Å (of which 1 Se is now 3.33 Å away), and lies 0.8 Å off the site, and one Zn atom has moved 1.0 Å towards the defect's site.", "The defect's own relaxation in HSE06 gained 0.01 eV at +3, 0.02 eV at +2, 0.02 eV at +1, 0.02 eV at 0, 0.03 eV at −1, 0.03 eV at −2 and 0.04 eV at −3.", "At a charge of +2 the defect can capture an electron from the conduction-band bottom, which frees 2.04 eV. The atoms then move, by 2.4 amu^½ Å in mass-weighted distance, and give 0.35 eV to phonons, so the emission peaks at 1.69 eV. Of that relaxation, 0.09 eV is the correction for the cell's size, mostly for the ions' polarisation beyond it. The motion and its forces are only those within the cell. By the forces that set off that motion, the phonons' mean energy is 24 meV, and so the Huang–Rhys factor is 14. That makes the band 0.22 eV wide at half its height in the cold, and 0.33 eV at 300 K. The two states' parabolas cross 2.1 eV up, which is the classical barrier to capture without light. Any error in HSE06's gap passes into these energies. Stiff modes rule the phonons' mean energy, so the Huang–Rhys factor is a lower bound. This hybrid's light, as it's calculated here, wasn't checked against measurement.", "That near the valence-band top, and at so high a charge, (+3/+2) may not lie in the gap at all, given the error of the correction for the cell's size.", "The level (0/−1) lies so near the conduction-band bottom that the charge −1 may not be stable. HSE06 often makes so wide a gap too narrow, by a few tenths of an eV or, in the widest, by over 2 eV, so levels may lie further from one edge or both than is given, and one just inside the true gap may be missed."], "on DD-RSH-CAM": ["Our DFT code then relaxed the perfect cell and seven of the defect's structures in DD-RSH-CAM, on the same lattice. The perfect cell's atoms moved by up to 0.02 Å, which gained 0.03 eV, and the defect's structures were given the same moves beforehand. The valence-band top and the gap of 3.37 eV are DD-RSH-CAM's by our DFT code for the crystal's own cell, whose atoms were relaxed likewise, but on a k-mesh and with its symmetry kept. That widened the gap by 0.01 eV. DD-RSH-CAM's share of exact exchange falls from 100% at short range to 17% at long range, which is the inverse of the crystal's electronic permittivity, and is half way between at 0.4 Å.", "At each structure's end our DFT code searched for a lower electronic state, with the net spin free. The atoms were held in that search, so it can miss a state that is lower only once they have moved. For the states that count it found none more than 0.03 eV lower.", "With r²SCAN, VASP also relaxed the states that are stable or nearly so in a larger supercell, of 96 atoms whose images lie 14.1 Å apart, and corrected them likewise. That changed their energies by −0.04 eV at +3, −0.04 eV at +2, −0.05 eV at +1, −0.03 eV at 0 and +0.06 eV at −1. DD-RSH-CAM wasn't run in that cell, and its energies at those charges are given the same changes. Any other charge takes the change of the nearest one that was repeated.", "As the Fermi level rises through the gap, the defect's charge goes from +3 to +2, then +1, then 0, then −1. (+3/+2) lies 0.54 eV above the valence-band top and 2.83 eV below the conduction-band bottom. (+2/+1) lies 0.97 eV above the valence-band top and 2.40 eV below the conduction-band bottom. (+1/0) lies 2.40 eV above the valence-band top and 0.97 eV below the conduction-band bottom. (0/−1) lies 3.00 eV above the valence-band top and 0.37 eV below the conduction-band bottom.", "Counting from the valence-band top, the study from r²SCAN's energies, in HSE06's gap of 2.6 eV, has (+3/+2) at 0.05 eV; (+2/+1) at 0.56 eV; (+1/0) at 2.07 eV; (0/−1) at 2.51 eV. That puts (+3/+2) 2.59 eV, (+2/+1) 2.07 eV, (+1/0) 0.57 eV and (0/−1) 0.13 eV below HSE06's conduction-band bottom.", "At a charge of +3, it has 4 Se at 2.52 Å, where Mg had 4 Se at 2.53 Å. At a charge of +2, with one unpaired electron and 84% of the atoms' spin on four Se and one Sb, it has 4 Se at 2.64 Å, where Mg had 4 Se at 2.53 Å. At a charge of +1, it has 4 Se at 2.73 Å, where Mg had 4 Se at 2.53 Å. At a charge of 0, with one unpaired electron and 56% of the atoms' spin on one Sb, it has 4 Se at 2.72 to 3.17 Å, where Mg had 4 Se at 2.53 Å, and lies 0.8 Å off the site. At a charge of −1, it has 1 Zn at 2.65 Å and 3 Se at 2.72 to 2.81 Å, where Mg had 4 Se at 2.53 Å (of which 1 Se is now 3.35 Å away), and lies 0.8 Å off the site, and one Zn atom has moved 1.0 Å towards the defect's site.", "At a charge of −3 it can rearrange, but the best such structure that was found misses being stable by 0.37 eV where it comes nearest: it has 2 Zn at 2.59 to 2.66 Å and 1 Se at 2.62 Å, where Mg had 4 Se at 2.53 Å (of which 3 Se are now 3.18 to 3.59 Å away), and lies 1.8 Å off the site, and one Se atom has moved 2.0 Å away from the defect's site.", "The defect's own relaxation in DD-RSH-CAM gained 0.01 eV at +3, 0.01 eV at +2, 0.01 eV at +1, 0.01 eV at 0, 0.05 eV at −1, 0.06 eV at −2 and 0.09 eV at −3.", "At a charge of +2 the defect can capture an electron from the conduction-band bottom, which frees 2.40 eV. The atoms then move, by 2.4 amu^½ Å in mass-weighted distance, and give 0.38 eV to phonons, so the emission peaks at 2.02 eV. Of that relaxation, 0.10 eV is the correction for the cell's size, mostly for the ions' polarisation beyond it. The motion and its forces are only those within the cell. By the forces that set off that motion, the phonons' mean energy is 25 meV, and so the Huang–Rhys factor is 15. That makes the band 0.23 eV wide at half its height in the cold, and 0.34 eV at 300 K. The two states' parabolas cross 2.7 eV up, which is the classical barrier to capture without light. Any error in DD-RSH-CAM's gap passes into these energies. Stiff modes rule the phonons' mean energy, so the Huang–Rhys factor is a lower bound. This hybrid's light, as it's calculated here, wasn't checked against measurement."]}, "run_times": ["HSE06 single point, with a search for lower states, in our DFT code, 2 runs (48 atoms): 53 to 113 s each on 8 vCPUs (AMD EPYC).", "HSE06 relaxation, with a search for lower states, in our DFT code, 9 runs (48 atoms): 54 to 637 s each on 8 vCPUs (AMD EPYC, Intel Xeon).", "HSE06 band edges of the host in our DFT code (8 atoms): 8 s on 16 vCPUs (AMD EPYC).", "HSE06 relaxation of the host's own cell in our DFT code (8 atoms): 14 s on 8 vCPUs (AMD EPYC).", "HSE06 band edges of the host in our DFT code (8 atoms): 13 s on 8 vCPUs (AMD EPYC).", "DD-RSH-CAM single point, with a search for lower states, in our DFT code, 2 runs (48 atoms): 126 to 151 s each on 8 vCPUs (AMD EPYC).", "DD-RSH-CAM relaxation, with a search for lower states, in our DFT code, 8 runs (48 atoms): 108 to 807 s each on 8 vCPUs (AMD EPYC, Intel Xeon).", "DD-RSH-CAM band edges of the host in our DFT code (8 atoms): 13 s on 16 vCPUs (AMD EPYC).", "DD-RSH-CAM relaxation of the host's own cell in our DFT code (8 atoms): 32 s on 8 vCPUs (Intel Xeon).", "DD-RSH-CAM band edges of the host in our DFT code (8 atoms): 18 s on 8 vCPUs (Intel Xeon).", "HSE06 single point of a reference in our DFT code, 2 runs (2 atoms): 17 to 18 s each on 8 vCPUs (AMD EPYC).", "r²SCAN single point, with a search for lower states, in our DFT code, 6 runs (48 atoms): 36 to 480 s each on 8 vCPUs (AMD EPYC, Intel Xeon).", "r²SCAN single point of a reference in our DFT code, 2 runs (2 atoms): 3 to 7 s each on 8 vCPUs (AMD EPYC).", "G₀W₀ of the host in our DFT code (8 atoms): 21 s on 16 vCPUs (Intel Xeon).", "G₀W₀ of a doped supercell in our DFT code, 3 runs (48 atoms): 45 to 201 s each on 16 vCPUs (AMD EPYC, Intel Xeon)."]}